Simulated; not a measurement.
{"material": "amorphous SiO₂/largely crystalline HfO₂ with an oxide layer of Pr, at 3.6×10¹⁴ cations/cm²", "family": "thinner and thicker dipole layers between amorphous silica and largely crystalline hafnia", "design": {"dopant": "Pr", "codopant": null, "share": 50, "cations": 4}, "added_cations_1e14_per_cm2": {"Pr": 3.63}, "method": "Learned potentials made this structure. NEP89 quenched the two films, and PET-MAD relaxed them, and then, with every mass set to 25 u, melted the middle of the stack at 5000 K, held it at 3200 K for 4.5 ps, cooled it to 1400 K in 9 ps and then to 100 K, and relaxed it. r²SCAN in our DFT code at 500 eV (PAW, Γ point, dipole correction) then relaxed it for up to 12 steps, towards 0.12 eV/Å. Atoms tagged 0 stayed where the potentials put them, and those tagged 2 moved as one body. The undoped stacks' and crystalline oxides' values were calculated beforehand in our DFT code, with the same PAW files. A threshold shift is the vacuum step of a blank, which is the same stack with a layer of HfO₂, less this stack's. The learned potential is poor for open 4f shells, so it melted La in place of Pr, and only the DFT relaxation tells the two apart. There Pr is trivalent, with its 4f electrons held in the core, so their levels are left out of the gap. The blank's layer has as many cations as this one. What HSE06 adds to the blank is taken from a blank with eight. No cell was tested for whether bonds still join the silica to the hafnia.", "check_against_measurements": "At this dose the method failed its check. With La, Al and Y, mean shifts from the blank were 0.165 V off, where predicting no shift gives 0.166, though the three came out in the measured order. From the stack with no layer, which wasn't the check's zero, they were 0.05 V off. The measured values were interpolated or scaled from other doses, and the other elements and quantities are unchecked at this one. No measured shift was compared for Pr.", "limits": "There is no silicon channel, gate metal or fixed charge, and the layer was put at the interface by hand. The potentials have no explicit long-range electrostatics. PET-MAD's energies favour large dipoles more than r²SCAN's do, so it probably exaggerates differences between layers. The slab's free faces can set its gap. The melt's height is fixed by an assumed volume for each oxide, which the added thickness mostly repeats.", "note": "This is one small glass. Its step scatters from glass to glass by 0.6 to 1.2 V, depending on the layer, so only the mean of many is a prediction. A state's shares are as our DFT code divides it among the atoms, and another division would give other shares.", "caution": "Some of these results are doubtful; see the notes after them.", "zero_of_the_shifts": "The blank only adds HfO₂ to HfO₂, which should shift nothing, yet its vacuum step lies 0.21 ± 0.05 V from that of the stack with no layer, for an unknown cause. So the zero of these shifts is unsure by about that much, and those from the blank were mostly more negative than the measured ones.", "threshold_shift_of_all_cells_V": {"mean": -0.309, "standard_error": 0.072, "cells": 127, "mean_from_the_stack_with_no_layer": -0.095}, "r2SCAN": {"vacuum_step_hafnia_less_silica_eV": -2.949, "slab_gap_eV": 3.174, "highest_filled_state_shares": {"Si": 0.04, "O": 0.96, "Hf": 0.0, "Pr": 0.0}, "lowest_empty_state_shares": {"Si": 0.0, "O": 0.4, "Hf": 0.6, "Pr": 0.0}, "threshold_shift_V": 1.256, "largest_force_left_eV_per_angstrom": 0.092, "dopants": {"Pr": {"effective_coordination_number": 4.78, "oxygen_bond_angstrom": 2.388, "share_of_its_oxygens_on_Si": 0.67, "share_of_its_oxygens_on_Hf": 0.5}}, "Si_O_Si_bridges": 39, "oxygens_on_one_Si": 19, "O_O_bonds": 0}, "structure_from_the_learned_potentials": {"cell_angstrom": [10.5, 10.5, 28.0], "elements": "Si Si O O O Si O Si Si O O Si O O Si O O O O O O Si O O Si Si Si Si O O O Si O O O O Si O Si O O O O O Si O O O Si O O Si O Si O O Si O O O Si O Si O O O O O Si O Si O Hf O Hf O O O O O O O O O Hf Hf Hf Hf O O O O O O O Hf Hf Hf O O O O O Hf Hf O O O O Hf O Hf O O O Hf O Hf Hf O Hf O O Hf O O O O Hf Hf Hf O Hf O O O O O Hf O Hf O O O O Pr Pr O O O Pr Pr O O", "tags": "1101001110111000010010110100001001100010000000110111110001011111001110111111111111212121212221121122212222212222121221221212122121211121211112221111111111", "positions_angstrom": [[7.566, 4.112, 12.984], [5.72, 7.599, 9.633], [6.332, 1.3, 5.193], [1.081, 6.993, 12.048], [5.314, 8.679, 8.4], [4.929, 1.329, 6.047], [3.361, 8.364, 18.661], [8.655, 4.876, 10.231], [1.875, 2.929, 12.844], [9.841, 3.925, 6.92], [4.281, 7.939, 14.359], [0.799, 8.565, 11.734], [9.995, 4.2, 10.832], [1.359, 10.039, 5.44], [8.41, 9.022, 7.387], [3.289, 8.158, 5.62], [5.456, 6.79, 6.416], [7.57, 4.798, 11.483], [3.045, 9.826, 7.632], [9.927, 9.384, 6.958], [4.704, 6.336, 9.979], [8.284, 3.799, 7.382], [1.627, 2.485, 11.303], [2.05, 9.026, 10.772], [10.483, 0.13, 6.085], [0.439, 7.375, 15.803], [7.74, 1.018, 5.967], [6.879, 6.454, 7.111], [4.402, 2.863, 6.127], [0.426, 1.409, 6.955], [3.623, 10.179, 12.56], [3.821, 6.833, 6.399], [3.861, 0.31, 5.356], [5.277, 0.993, 15.076], [4.753, 8.462, 10.95], [8.003, 7.577, 6.782], [0.567, 2.962, 7.346], [3.082, 6.84, 7.877], [0.2, 2.751, 10.501], [7.867, 2.301, 6.954], [8.279, 9.181, 8.979], [9.19, 0.723, 5.214], [6.716, 6.516, 8.73], [3.444, 5.372, 5.772], [4.472, 10.071, 8.406], [1.948, 3.514, 6.772], [5.219, 5.058, 15.029], [4.037, 0.1, 9.874], [2.856, 9.693, 6.002], [7.45, 5.491, 13.96], [9.72, 1.562, 10.938], [3.476, 5.783, 9.104], [7.055, 7.89, 10.734], [6.782, 5.436, 15.488], [8.104, 3.951, 8.973], [0.556, 2.949, 8.964], [3.469, 4.04, 6.722], [0.846, 6.894, 17.31], [7.447, 10.14, 6.749], [0.754, 9.547, 13.02], [4.196, 9.576, 17.969], [0.842, 2.152, 13.827], [2.12, 5.756, 11.888], [8.854, 3.257, 13.406], [3.98, 4.497, 8.227], [5.157, 0.792, 7.58], [2.359, 5.481, 10.276], [9.75, 8.663, 11.094], [3.576, 9.598, 11.071], [7.414, 4.981, 6.686], [8.593, 8.006, 10.129], [9.057, 6.446, 9.881], [7.541, 7.093, 18.345], [8.758, 5.393, 18.363], [7.439, 0.459, 18.889], [5.858, 2.777, 19.197], [9.526, 0.356, 18.736], [4.874, 9.177, 16.572], [4.062, 3.012, 16.898], [10.014, 6.251, 15.166], [6.124, 5.435, 18.568], [9.19, 2.998, 19.214], [2.343, 9.634, 22.799], [3.366, 2.75, 13.485], [2.341, 2.949, 21.273], [2.555, 4.376, 17.356], [5.841, 8.198, 21.279], [9.458, 10.429, 16.686], [4.092, 6.795, 20.793], [6.252, 3.217, 13.295], [9.343, 9.63, 22.803], [7.591, 9.317, 20.986], [2.341, 1.573, 22.746], [7.037, 6.776, 16.347], [9.358, 7.71, 19.144], [4.093, 0.284, 22.37], [3.365, 6.233, 14.841], [6.508, 9.96, 15.516], [2.342, 6.824, 22.748], [0.592, 9.317, 20.983], [0.594, 6.796, 20.792], [10.419, 8.913, 15.955], [0.591, 4.067, 20.98], [5.842, 2.95, 21.273], [7.593, 0.283, 22.371], [2.339, 4.382, 22.8], [7.59, 6.797, 20.792], [0.549, 4.082, 17.71], [4.09, 1.546, 20.789], [7.592, 5.533, 22.372], [0.594, 1.545, 20.787], [9.342, 2.949, 21.273], [7.537, 1.773, 17.534], [5.843, 4.378, 22.802], [3.119, 0.292, 17.719], [4.091, 5.533, 22.374], [7.593, 1.545, 20.788], [7.426, 3.792, 18.244], [0.592, 5.533, 22.371], [9.342, 6.82, 22.746], [0.32, 2.082, 18.57], [4.092, 4.068, 20.985], [3.739, 6.031, 16.89], [9.342, 8.199, 21.277], [5.886, 7.94, 19.16], [4.095, 9.32, 20.982], [9.342, 1.569, 22.742], [8.331, 0.413, 15.148], [2.343, 8.2, 21.276], [4.139, 1.821, 18.56], [0.593, 0.284, 22.369], [7.652, 9.464, 17.399], [4.312, 6.55, 18.726], [6.825, 8.984, 13.919], [5.841, 9.627, 22.807], [3.484, 5.985, 12.757], [9.342, 4.38, 22.8], [2.448, 5.551, 19.037], [4.891, 2.886, 14.681], [0.184, 1.546, 16.678], [0.172, 6.001, 18.841], [5.843, 1.568, 22.74], [7.592, 4.068, 20.983], [5.839, 6.819, 22.748], [2.102, 4.631, 15.432], [2.874, 9.765, 14.557], [10.264, 4.002, 15.156], [1.447, 4.523, 12.757], [5.351, 0.062, 18.755], [7.375, 4.107, 16.231], [5.836, 7.342, 12.809], [9.546, 0.777, 12.984], [2.338, 2.692, 19.035], [1.851, 7.558, 15.011]]}, "structure_after_r2SCAN": {"cell_angstrom": [10.5, 10.5, 28.0], "elements": "Si Si O O O Si O Si Si O O Si O O Si O O O O O O Si O O Si Si Si Si O O O Si O O O O Si O Si O O O O O Si O O O Si O O Si O Si O O Si O O O Si O Si O O O O O Si O Si O Hf O Hf O O O O O O O O O Hf Hf Hf Hf O O O O O O O Hf Hf Hf O O O O O Hf Hf O O O O Hf O Hf O O O Hf O Hf Hf O Hf O O Hf O O O O Hf Hf Hf O Hf O O O O O Hf O Hf O O O O Pr Pr O O O Pr Pr O O", "tags": "1101001110111000010010110100001001100010000000110111110001011111001110111111111111212121212221121122212222212222121221221212122121211121211112221111111111", "positions_angstrom": [[7.341, 4.204, 12.913], [5.7, 7.591, 9.606], [6.332, 1.3, 5.193], [1.06, 7.116, 12.011], [5.314, 8.679, 8.4], [4.929, 1.329, 6.047], [3.064, 8.608, 18.508], [8.589, 4.908, 10.22], [1.672, 3.035, 12.828], [9.841, 3.925, 6.92], [4.124, 8.035, 14.319], [0.74, 8.684, 11.697], [9.917, 4.222, 10.832], [1.359, 10.039, 5.44], [8.41, 9.022, 7.387], [3.289, 8.158, 5.62], [5.456, 6.79, 6.416], [7.445, 4.852, 11.414], [3.045, 9.826, 7.632], [9.927, 9.384, 6.958], [4.704, 6.323, 9.98], [8.284, 3.799, 7.382], [1.476, 2.494, 11.325], [1.966, 9.161, 10.723], [10.483, 0.13, 6.085], [0.2, 7.581, 15.654], [7.74, 1.018, 5.967], [6.879, 6.454, 7.111], [4.402, 2.863, 6.127], [0.426, 1.409, 6.955], [3.57, 10.277, 12.505], [3.821, 6.833, 6.399], [3.861, 0.31, 5.356], [5.063, 1.135, 14.983], [4.631, 8.466, 10.92], [8.003, 7.577, 6.782], [0.567, 2.962, 7.346], [3.082, 6.84, 7.877], [0.085, 2.763, 10.466], [7.867, 2.301, 6.954], [8.279, 9.181, 8.979], [9.19, 0.723, 5.214], [6.716, 6.516, 8.73], [3.444, 5.372, 5.772], [4.472, 10.071, 8.406], [1.948, 3.514, 6.772], [5.02, 5.209, 15.009], [4.046, 0.145, 9.853], [2.856, 9.693, 6.002], [7.235, 5.616, 13.862], [9.566, 1.598, 10.87], [3.472, 5.786, 9.092], [6.99, 7.926, 10.729], [6.582, 5.615, 15.398], [8.104, 3.951, 8.973], [0.556, 2.949, 8.964], [3.469, 4.04, 6.722], [0.519, 7.15, 17.204], [7.447, 10.14, 6.749], [0.678, 9.682, 12.98], [3.94, 9.798, 17.821], [0.586, 2.33, 13.807], [2.047, 5.841, 11.819], [8.59, 3.326, 13.388], [3.98, 4.497, 8.227], [5.157, 0.792, 7.58], [2.317, 5.529, 10.234], [9.679, 8.722, 11.109], [3.514, 9.669, 11.033], [7.414, 4.981, 6.686], [8.542, 8.033, 10.143], [9.016, 6.479, 9.915], [7.238, 7.347, 18.223], [8.444, 5.649, 18.315], [7.151, 0.647, 18.778], [5.478, 3.08, 19.093], [9.226, 0.603, 18.632], [4.659, 9.357, 16.462], [3.779, 3.21, 16.777], [9.783, 6.461, 15.011], [5.817, 5.701, 18.44], [8.861, 3.238, 19.105], [2.001, 9.888, 22.675], [3.128, 2.82, 13.512], [1.999, 3.204, 21.15], [2.258, 4.572, 17.249], [5.499, 8.453, 21.156], [9.22, 10.592, 16.594], [3.749, 7.05, 20.67], [5.982, 3.388, 13.213], [9.001, 9.885, 22.68], [7.249, 9.572, 20.863], [1.999, 1.828, 22.622], [6.821, 6.985, 16.218], [9.033, 7.993, 19.039], [3.751, 0.539, 22.247], [3.156, 6.384, 14.75], [6.302, 10.098, 15.359], [2.0, 7.079, 22.625], [0.25, 9.572, 20.86], [0.252, 7.051, 20.669], [10.188, 9.13, 15.777], [0.249, 4.322, 20.857], [5.5, 3.205, 21.15], [7.251, 0.538, 22.248], [1.997, 4.637, 22.676], [7.248, 7.052, 20.669], [0.222, 4.32, 17.603], [3.748, 1.801, 20.666], [7.25, 5.788, 22.249], [0.252, 1.8, 20.664], [9.0, 3.204, 21.15], [7.151, 2.013, 17.488], [5.501, 4.633, 22.679], [2.874, 0.507, 17.492], [3.749, 5.788, 22.251], [7.251, 1.8, 20.665], [7.113, 4.041, 18.177], [0.25, 5.788, 22.248], [9.0, 7.075, 22.623], [-0.008, 2.333, 18.449], [3.75, 4.322, 20.862], [3.458, 6.194, 16.8], [9.0, 8.454, 21.154], [5.57, 8.197, 19.046], [3.753, 9.575, 20.858], [9.0, 1.824, 22.618], [8.104, 0.597, 15.078], [2.001, 8.455, 21.153], [3.834, 2.037, 18.426], [0.251, 0.539, 22.246], [7.394, 9.67, 17.29], [3.989, 6.791, 18.606], [6.654, 9.139, 13.78], [5.499, 9.882, 22.684], [3.408, 6.048, 12.707], [9.0, 4.635, 22.677], [2.121, 5.781, 18.931], [4.671, 3.024, 14.634], [-0.13, 1.771, 16.579], [-0.135, 6.233, 18.714], [5.501, 1.822, 22.617], [7.25, 4.322, 20.86], [5.497, 7.074, 22.625], [1.813, 4.814, 15.353], [2.738, 9.891, 14.481], [9.997, 4.18, 15.068], [1.328, 4.637, 12.683], [5.044, 0.287, 18.663], [7.233, 4.335, 16.173], [5.665, 7.409, 12.726], [9.417, 0.866, 12.94], [2.023, 2.9, 18.908], [1.664, 7.735, 14.952]]}, "notes_on_the_results": {"known_limit": "Where our DFT code holds a lanthanide's 4f shell in the core, it uses pslibrary's PAW files with an added f projector. That projector was set by agreement with VASP, so a repeat in VASP isn't wholly independent. "}, "run_times": ["melt and quench of 2 cells with the learned potential PET-MAD, 64 runs (154 atoms): 2,975 to 7,373 s each on 4 vCPUs (AMD EPYC, Intel Xeon).", "r²SCAN relaxation in our DFT code, 128 runs (154 atoms): 126 to 710 s each on 16 vCPUs (AMD EPYC, Intel Xeon).", "HSE06 single point in our DFT code, 4 runs (154 atoms): 412 to 942 s each on 16 vCPUs (AMD EPYC, Intel Xeon)."]}